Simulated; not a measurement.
{"formula": "MgHgCd2S4", "space_group": "I-42m", "property": "point defect", "of": {"defect": "S vacancy"}, "method": {"name": "r²SCAN+rVV10 supercell at one k-point, searched from several starting structures in PBEsol, corrected for its size, and set against HSE06's band edges", "program": "VASP 6.6.1, with our DFT code for the band edges and the permittivity, and pydefect 0.10.1 for the correction", "known_error": "Seven anion vacancies' levels were 0.6 eV from measured ones on average; formation energies were 0.5 eV off for Schottky and Frenkel pairs, nearly all in halides, and a like calculation of neutral oxygen vacancies was 0.8 eV off."}, "notes": ["Charges from +2 to −2 were calculated, in a supercell of 48 atoms whose images lie 10.9 Å apart. There, at one mean-value k-point, away from Γ, VASP relaxed 14 defect structures with PBEsol, and then, with r²SCAN+rVV10, the best at each charge that the defect held. A relaxation stops, often at its first step in the second functional, once it is predicted to gain under 4 meV more in the first or 8 meV in the second, and that gain is counted. One that runs out of steps may have up to 50 meV left. The size correction (after Kumagai and Oba) uses a static permittivity of 9.7 to 10.7 by axis.", "Only the nearest neighbours are listed, so longer bonds may be left out.", "The remaining notes are on the crystal's structure and ground state.", "The gap in r²SCAN+rVV10 is typically 20 to 30% too narrow, by our tests."], "values": {"host_band_gap_eV": 2.21, "stable_charges": [2, 0], "transition_levels": [{"charges": "+2/0", "above_valence_band_eV": 1.0, "below_conduction_band_eV": 1.21}], "formation_energy_with_fermi_level_at_valence_band_top_eV": {"+2": -0.07, "+1": 1.49, "0": 1.93, "-1": 4.45, "-2": 6.87}, "formation_energy_with_fermi_level_in_mid_gap_eV": 1.93, "growth_for_these_energies": {"favours_the_defect": "most", "chemical_potentials_from_elements_at_0_K_eV": {"S": -0.48}, "in_equilibrium_with": ["the phases into which the crystal would decompose, in its place", "elemental Hg", "solid CdS from the Materials Project", "solid MgS from the Materials Project"]}, "opposite_growth": {"chemical_potentials_from_elements_at_0_K_eV": {"S": -0.01}, "in_equilibrium_with": ["the phases into which the crystal would decompose, in its place", "solid CdS from the Materials Project", "solid HgS from the Materials Project", "solid MgS₂ (structure by analogy)"], "adds_to_formation_energy_eV": 0.47}}, "structure": {"cell": {"a": 5.8, "c": 11.644}, "sites": [["Mg", "2a", 0, 0, 0], ["Hg", "2b", 0, 0, 0.5], ["Cd", "4d", 0, 0.5, 0.25], ["S", "8i", 0.2409, 0.2409, 0.1227]], "relaxed_in": "r²SCAN+rVV10", "starting_structure": "a calculated one from the Alexandria database"}, "ground_state": {"method": "r²SCAN+rVV10", "program": "our DFT code", "energy_above_hull_meV_per_atom": 29, "magnetic_order": "none"}, "notes_on_the_results": {"notes": ["Aligned by the mean electrostatic potential, HSE06's valence-band top lies 0.38 eV below r²SCAN+rVV10's, and its conduction-band bottom 0.25 eV above r²SCAN+rVV10's, whose gap is 1.59 eV with the supercell's settings. These values leave out spin–orbit coupling, which hardly changes the ground state's gap. Unless it is said below, a deep level stays put while those edges move, so its depth changes by that edge's shift.", "The level (+2/0) takes more than one electron at once (negative U), and there the charge +1 lies 0.57 eV higher. No negative state was found to be stable in the gap (though the crossing (0/−1) lies only 0.31 eV inside the conduction band).", "At a charge of +2, its nearest Mg (at first 2.44 Å away) moves about 0.6 Å outwards, its 2 nearest Cd (at first 2.53 Å away) move about 0.6 Å outwards, and its nearest Hg (at first 2.56 Å away) moves about 0.6 Å outwards. At a charge of 0, one Hg atom nearby moves 1.1 Å towards the site, and then has 3 S at 2.85 to 2.91 Å and 2 Cd at 2.92 to 3.00 Å.", "At a charge of −2 it or the atoms near it can rearrange, but the best such structure that was found misses being stable by 0.51 eV where it comes nearest: one Hg atom nearby moves 1.4 Å towards the site, and then has 1 Mg at 2.71 Å, 2 S at 2.90 Å and 2 Cd at 3.26 to 3.32 Å.", "These energies put the crystal 29 meV per atom above its competing phases of other formulas, which is within the functional's error, so it is taken as level with them, which narrows the chemical potentials' range or fixes them.", "With the Fermi level less than 0.04 eV above the valence-band top its energy is below zero, so it would form until it had pushed the Fermi level back."]}, "run_times": {"this_property": ["Our DFT code, r²SCAN single point, 2 runs (8 atoms): 6 s (75 k-points) and 14 s (200 k-points) on 4 vCPUs (Intel Xeon 6975P-C).", "Our DFT code, r²SCAN single point with band energies, 3 runs (8 atoms): from 8 s (75 k-points, bands at 3 k-points) to 12 s (75 k-points, bands at 49 k-points) on 4 vCPUs, summing to 30 s.", "Our DFT code, HSE06 single point (8 atoms, 75 k-points): 26 s on 16 vCPUs (AMD EPYC).", "Our DFT code, r²SCAN DFPT Γ-point phonons, permittivity and Born charges with their ground state (8 atoms, 75 k-points, further k-points of its own for the field's response): 33 s on 16 vCPUs (AMD EPYC).", "pydefect, finite-size charge corrections, 18 runs: 2 to 5 s each on 4 vCPUs, summing to 50 s.", "Its runs, timed or not, include those on the perfect crystal, and any on an element, but not those behind its hull of competing phases."]}}